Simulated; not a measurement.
{"formula": "BiScSe", "space_group": "P4/nmm", "property": "orbital make-up of the electronic states", "method": {"name": "r²SCAN+rVV10, with Löwdin's projections of the states", "program": "our DFT code", "known_error": "In our tests on 61 crystals, our DFT code and VASP agreed within 0.05 eV on a centre and 1 point on a share nine times in ten, but another choice of orbitals often changes a share by 10 to 60% of itself, and typically moves a centre by 0.1 eV, or by 0.3 for an early metal's d and 0.7 for a metal's p."}, "notes": ["Our DFT code projects the states on free atoms' orbitals, made orthogonal by Löwdin's method, and our own script averages over energy, so counts and shares are approximate.", "A shell's centre is the mean energy of the middle 80% of its filled states, over all its element's atoms, and its marks are the means around their 10% and 90% points. Its count includes its share of the bonds, so a formally empty shell has one too.", "Energies are from the Fermi level, and states are counted down to −17 eV. A shell may have gaps between its marks, so its centre is a mean and needn't be a level. Weight in a distant band can pull a mark far out, and the centre too.", "Densities of states are of both spins, and are converged to about 5%, except beside narrow peaks and in dips. Those at the Fermi level are averaged over about 0.1 eV, so beside a steep edge they take in its tail.", "The rest of the states lies in shells that aren't named, such as most elements' outer s, or in no orbital, as between the atoms. Most metals' empty p shells aren't projected on, so their neighbours' counts and shares take in part of that weight.", "The d shell of Sc is wide enough to take in part of the neighbours' states, so its weight in the filled states and at the Fermi level can be too high.", "These states are calculated without spin–orbit coupling, which would split Bi 6p and Se 4p."], "values": {"filled_shells": {"Bi 6s": {"electrons_per_atom": 1.8, "centre_eV": -11.16, "lower_mark_eV": -13.4, "upper_mark_eV": -7.2}, "Bi 6p": {"electrons_per_atom": 3.2, "centre_eV": -2.96, "lower_mark_eV": null, "upper_mark_eV": -0.9}, "Sc 3d": {"electrons_per_atom": 1.9, "centre_eV": -3.07, "lower_mark_eV": null, "upper_mark_eV": -0.2}, "Se 4p": {"electrons_per_atom": 4.7, "centre_eV": -4.62, "lower_mark_eV": -5.9, "upper_mark_eV": -3.4}}, "states_at_the_fermi_level_per_eV_per_atom": 0.46, "mean_states_per_eV_per_atom_in_ranges_from_the_fermi_level": {"−1.5 to 0 eV": 0.32, "−0.3 to 0 eV": 0.41, "0 to 0.3 eV": 0.52, "0 to 1.5 eV": 0.9}, "shares_at_the_fermi_level_percent": {"Sc 3d": 65, "Bi 6p": 23, "Se 4p": 5, "Bi 6s": 2, "the rest": 5}, "states_at_the_fermi_level_per_eV_per_atom_of_its_element": {"Bi 6s": 0.031, "Bi 6p": 0.32, "Sc 3d": 0.9, "Se 4p": 0.074}}, "structure": {"origin_choice": 2, "cell": {"a": 3.868, "c": 10.109}, "sites": [["Bi", "2c", 0.25, 0.25, 0.07], ["Sc", "2c", 0.25, 0.25, 0.3774], ["Se", "2c", 0.25, 0.25, 0.6441]], "relaxed_in": "r²SCAN+rVV10", "starting_structure": "a calculated one from the Alexandria database"}, "ground_state": {"method": "r²SCAN+rVV10", "program": "our DFT code", "energy_above_hull_meV_per_atom": 111, "magnetic_order": "none"}, "notes_on_the_results": {"notes": ["Part of Bi 6p lies far down, among the s bands, which pull its lower mark down to −7.7 eV, so that isn't given as a value.", "Part of Sc 3d lies far down, among the s bands, which pull its lower mark down to −8.5 eV, so that isn't given as a value.", "Within 1.5 eV of the Fermi level the density of states, per eV and atom and averaged over about 0.1 eV, is highest (1.71) at the upper end of that range. Within 1.5 eV of the Fermi level it is lowest (0.22) at −1.05 eV."]}, "run_times": {"this_property": ["Our DFT code, r²SCAN+rVV10 single point with density of states (6 atoms, 324 k-points, 2,023-point k-mesh for the density of states): 11 s on 16 vCPUs (AMD EPYC)."]}}